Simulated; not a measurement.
{"fragment": "CH2", "formula": "CH2", "face": "Ir(111)", "about": "Part of a network of reactions for the thermal atomic layer deposition of Ir on itself. The slab was cut from the crystal at rev-vdW-DF2's lattice (a = 3.859 Å), and is 11.1 Å thick, with its lowest 67% of atoms held. In rev-vdW-DF2's tests of this slab with Cl, CO and an adatom, a finer k-mesh than the energies' moved an energy of adsorption by up to 0.02 eV (1.0%), a wider cell (where the site was the same) by 0.05 eV (2.3%), and more held layers by 0.06 eV (2.9%), where the percentages are of those energies' mean size.", "method": "Plane-wave PAW DFT. rev-vdW-DF2 made the structures and vibrations, from starts that learned potentials proposed, and r²SCAN+rVV10, optB88-vdW and RPBE are single points on those structures. optB88-vdW is close kin to rev-vdW-DF2, so their agreement shows little, and RPBE has no dispersion, so it binds large fragments too weakly. A star marks what is adsorbed. Each fragment is alone in its cell on a clean face, where a film that grows is crowded and rough. Energies are electronic, with no zero-point energy unless they say so. The slab is Ir96, with its lowest 64 atoms held, in a cell of 1.03 nm² by 27.5 Å, with a dipole correction. Its k-mesh is 2×2 shifted for structures and 3×3 shifted for energies, which are extrapolated from a Gaussian smearing of 0.2 eV. Each energy had a search for lower electronic states. rev-vdW-DF2's also tested for a magnet, and the other methods have spin only where it found one. Free molecules and solids were relaxed in rev-vdW-DF2 too, in cells and meshes of their own, and each method has one cutoff for them and the slab. Atoms count as bonded within 1.22 times the sum of their covalent radii plus 0.1 Å, and hollows of different stacking aren't told apart. Wavenumbers are with the slab held still, so by the reduced mass the stretch of a bond to one of its atoms is too low, by up to about half where that atom is much the lighter.", "search": "The learned potential PET-MAD relaxed 32 starts, which were made by docking it at random sites. It then tried 16 changes to the lowest. Another learned potential relaxed 48 more starts. DFT relaxed 2 of the proposed structures.", "known_errors": ["Against 9 binding energies of H, O and small molecules on Ru, Rh and Ir, derived from measurements, the mean absolute error was 0.33 eV (29% of the mean size) in rev-vdW-DF2, 0.49 (43%) in r²SCAN+rVV10, 0.33 (29%) in optB88-vdW and 0.29 (25%) in RPBE. In rev-vdW-DF2, all of them were too strong. RPBE's error is mostly that of NH₃ and two alkanes, which it binds too weakly or not at all. In rev-vdW-DF2, 7 differences between them of over 0.2 eV (0.61 on average) were 25% off, and 100% had the right sign. So rev-vdW-DF2 missed our pass mark (0.2 eV and 25%, with differences under 50% off and 85% right in sign). Trends between faces are barely tested. No measured case had a halogen, a precursor or a large ligand, or was on Mo or a compound.", "A random 75 early fragments were searched again, about three times as hard and from another seed. In rev-vdW-DF2 that found a state over 0.1 eV lower (3% of a mean formation energy) in 6 of them, by at most 0.8 eV. The larger ones among them had had about 50 to 65 starts on PET-MAD, where later ones have 112."], "first_starts_that_became_something_else_on_PET-MAD": {"CH* + H*": 9}, "formation_energy_eV": {"reaction": "CH4(g) → CH2* + H2(g)", "rev-vdW-DF2": 0.65, "r²SCAN+rVV10": 0.64, "optB88-vdW": 0.69, "RPBE": 1.12, "range": "0.48 eV, 62% of their mean size (0.05 eV without RPBE)", "signs": "agree"}, "in_rev-vdW-DF2": {"bonded": "C to 2 Ir", "bonds_to_the_slab_Å": {"C1–Ir(s)": [2.07, 2.08]}, "own_bonds_Å": {"C1–H2": 1.1, "C1–H3": 1.1}, "bader_charge_e": -0.2, "bader_charges_e": {"C1": -0.29, "H2": 0.04, "H3": 0.05}, "work_function_eV": {"clean": 5.75, "with_it": 5.51}, "d_band_centre_of_the_bonded_atoms_when_clean_eV": -2.13, "largest_move_of_a_slab_atom_Å": 0.12, "wavenumbers_cm-1": "124 360 568 625 690 844 1341 2903 2975", "structure_Å": "C1 0.00 0.00 1.68; H2 0.00 -0.92 2.29; H3 0.00 0.90 2.32; Ir(s) -1.36 0.06 0.12; Ir(s) 1.36 0.06 0.11"}, "doubts": ["Some of these results are doubtful; see the notes after them."], "notes_on_the_results": {"doubts": ["In DFT 1 of its 2 starts didn't stay whole, and the lowest of those became CH* + H*, so this minimum may be a high and short-lived one, whose energy is no guide to how strongly the face binds it."]}, "run_times": ["a search for a fragment's poses with the learned potential PET-MAD (99 atoms): 127 s on 16 vCPUs (AMD EPYC).", "relaxations with a learned potential, and not DFT (99 atoms): 6 s on one shared H100.", "rev-vdW-DF2 relaxation of a slab, 3 runs (96 to 99 atoms): 58 to 150 s each on 16 vCPUs (AMD EPYC).", "rev-vdW-DF2 single point on a slab, with a search for lower electronic states, 3 runs (96 to 99 atoms): 30 to 478 s each on 16 vCPUs (AMD EPYC).", "r²SCAN+rVV10 single point on a slab, with a search for lower electronic states, 2 runs (96 to 99 atoms): 206 to 260 s each on 16 vCPUs (AMD EPYC).", "optB88-vdW single point on a slab, with a search for lower electronic states, 2 runs (96 to 99 atoms): 52 to 65 s each on 16 vCPUs (AMD EPYC).", "RPBE single point on a slab, with a search for lower electronic states, 2 runs (96 to 99 atoms): 39 to 51 s each on 16 vCPUs (AMD EPYC).", "rev-vdW-DF2 force constants of an adsorbate by finite differences in the DFT code (99 atoms): 339 s on 16 vCPUs (AMD EPYC)."]}